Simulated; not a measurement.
{"material": "amorphous Ga₀.₉Be₀.₁O₁.₀₅N₀.₂₆ on GaN", "family": "amorphous insulators on GaN and silicon carbide", "design": {"channel": "GaN", "host": "Ga", "guest": "Be", "share": 0.1, "nitrogen": 0.2}, "what": "one periodic stack of amorphous Ga₀.₉Be₀.₁O₁.₀₅N₀.₂₆ and GaN(0001), with two interfaces", "formula": "Be6Ga173H18N137O69", "method": "Quenched from the melt with the learned potential PET-MAD, and partly relaxed in r²SCAN with the channel's inner planes held. The barriers use this stack's line-up, HSE06 edges for the channel, and dielectric-dependent PBE0 edges for the vibrating glass. The channel is two mirrored halves, whose backs are capped with hydrogen and face each other across a gap.", "check_against_measurements": {"summary": "Barriers for holes were compared with 18 photoemission values from three groups, mostly of simple oxides on GaN. A change of insulator within one group's values was 0.63 eV off, against 1.03 eV for predicting no change, but among the metal oxides alone it was hardly better than predicting no change. Barriers for electrons failed the same check (1.6 eV off, no better than no change), and oxynitrides, the interface's own dipole and the other properties are unchecked.", "properties": {"barrier for holes": {"bar": "missed, with an error in a change of 0.63 eV, where 0.5 was allowed and predicting no change gives 1.03", "least_change_taken_as_resolved": "0.65 eV"}}, "failed": {"barrier for electrons": "an error in a change of 1.63 eV, against a bar of 0.50 and 1.60 for predicting no change"}}, "known_limit": "Against 12 measured cases on GaN and SiC, ten of this method's conduction edges were within about 0.8 eV, as often high as low. MgO's was about 3 eV too low, and that of an oxide of Al and Ti 1.5 eV too high. So a change in the barrier for electrons between insulators was no better than predicting none.", "caveats": ["By our own rule, a cell is partly crystallised if its cations' strongest Bragg peak is over half a perfect crystal's. Glassy ones have 0.15 to 0.4 of it, and some lie between.", "The hybrid's gaps of these glasses can miss those of real films by about 2 eV either way. Silica's is 9.9 eV against a measured 8.9 (Afanas'ev and Stesmans, 2000), and MgO's barriers on GaN are 2.3 eV for holes and 0.1 for electrons, against a measured 1.2 and 2.8 (Supardan and colleagues, 2019)."], "against_photoemission": "This very pair wasn't compared. In the check's Ga₂O₃ on GaN, the insulator's conduction edge over the channel's valence edge is 0.38 eV below one group's measured value, and the barrier for holes is within 0.1 eV of one group's measured value. Nitrogen moves the valence edge, and this design may miss by another amount.", "quench_ps": 13.8, "partly_crystallised": false, "strongest_bragg_peak_of_the_cations": 0.215, "barriers_ev": {"electrons": 0.422, "holes": 0.463}, "r2scan_gap_at_one_k_point_ev": 1.363, "largest_force_left_ev_angstrom": 0.059, "structure_from_learned_potential": {"lattice_angstrom": [[9.567, 5.524, 0.0], [-9.567, 5.524, 0.0], [0.0, 0.0, 48.159]], "sites_fractional": [["Ga", 0.0001, 0.5029, 0.5814], ["Ga", 0.1653, 0.8325, 0.5834], ["Ga", 0.0003, 0.001, 0.5835], ["Ga", 0.1629, 0.3314, 0.5829], ["Ga", 0.3296, 0.6694, 0.582], ["Ga", 0.3318, 0.1668, 0.5822], ["Ga", 0.4972, 0.5023, 0.5826], ["Ga", 0.6632, 0.8334, 0.5812], ["Ga", 0.5018, 0.0052, 0.5851], ["Ga", 0.6676, 0.3394, 0.5824], ["Ga", 0.83, 0.6656, 0.5818], ["Ga", 0.8328, 0.1669, 0.5832], ["N", 0.1656, 0.6691, 0.5688], ["N", 0.3331, 0.0, 0.5703], ["N", 0.1644, 0.1662, 0.5689], ["N", 0.3286, 0.5001, 0.5696], ["N", 0.4982, 0.8371, 0.5697], ["N", 0.4981, 0.3345, 0.5696], ["N", 0.6635, 0.6669, 0.5684], ["N", 0.8325, 0.0005, 0.5697], ["N", 0.6687, 0.1715, 0.5702], ["N", 0.8344, 0.503, 0.5683], ["N", 0.9988, 0.8334, 0.5699], ["N", 0.9982, 0.3333, 0.5698], ["Ga", 0.1667, 0.6674, 0.5284], ["Ga", 0.3337, 0.9998, 0.5294], ["Ga", 0.1663, 0.1664, 0.5287], ["Ga", 0.3327, 0.4998, 0.5289], ["Ga", 0.4997, 0.8343, 0.5289], ["Ga", 0.4998, 0.3335, 0.5289], ["Ga", 0.6662, 0.6664, 0.5283], ["Ga", 0.8337, 0.0002, 0.5289], ["Ga", 0.6668, 0.1671, 0.5293], ["Ga", 0.8334, 0.5004, 0.5283], ["Ga", 0.0001, 0.8335, 0.5291], ["Ga", 0.9999, 0.333, 0.5289], ["N", 0.0, 0.5, 0.5154], ["N", 0.1667, 0.8333, 0.5154], ["N", 0.0, 0.0, 0.5154], ["N", 0.1667, 0.3333, 0.5154], ["N", 0.3333, 0.6667, 0.5154], ["N", 0.3333, 0.1667, 0.5154], ["N", 0.5, 0.5, 0.5154], ["N", 0.6667, 0.8333, 0.5154], ["N", 0.5, 0.0, 0.5154], ["N", 0.6667, 0.3333, 0.5154], ["N", 0.8333, 0.6667, 0.5154], ["N", 0.8333, 0.1667, 0.5154], ["Ga", 0.0, 0.5, 0.4747], ["Ga", 0.1667, 0.8333, 0.4747], ["Ga", 0.0, 0.0, 0.4747], ["Ga", 0.1667, 0.3333, 0.4747], ["Ga", 0.3333, 0.6667, 0.4747], ["Ga", 0.3333, 0.1667, 0.4747], ["Ga", 0.5, 0.5, 0.4747], ["Ga", 0.6667, 0.8333, 0.4747], ["Ga", 0.5, 0.0, 0.4747], ["Ga", 0.6667, 0.3333, 0.4747], ["Ga", 0.8333, 0.6667, 0.4747], ["Ga", 0.8333, 0.1667, 0.4747], ["N", 0.1667, 0.6667, 0.4615], ["N", 0.3333, 1.0, 0.4615], ["N", 0.1667, 0.1667, 0.4615], ["N", 0.3333, 0.5, 0.4615], ["N", 0.5, 0.8333, 0.4615], ["N", 0.5, 0.3333, 0.4615], ["N", 0.6667, 0.6667, 0.4615], ["N", 0.8333, 1.0, 0.4615], ["N", 0.6667, 0.1667, 0.4615], ["N", 0.8333, 0.5, 0.4615], ["N", 0.0, 0.8333, 0.4615], ["N", 1.0, 0.3333, 0.4615], ["Ga", 0.1667, 0.6667, 0.4208], ["Ga", 0.3333, 1.0, 0.4208], ["Ga", 0.1667, 0.1667, 0.4208], ["Ga", 0.3333, 0.5, 0.4208], ["Ga", 0.5, 0.8333, 0.4208], ["Ga", 0.5, 0.3333, 0.4208], ["Ga", 0.6667, 0.6667, 0.4208], ["Ga", 0.8333, 1.0, 0.4208], ["Ga", 0.6667, 0.1667, 0.4208], ["Ga", 0.8333, 0.5, 0.4208], ["Ga", 0.0, 0.8333, 0.4208], ["Ga", 1.0, 0.3333, 0.4208], ["N", 0.0, 0.5, 0.4075], ["N", 0.1667, 0.8333, 0.4075], ["N", 0.0, 0.0, 0.4075], ["N", 0.1667, 0.3333, 0.4075], ["N", 0.3333, 0.6667, 0.4075], ["N", 0.3333, 0.1667, 0.4075], ["N", 0.5, 0.5, 0.4075], ["N", 0.6667, 0.8333, 0.4075], ["N", 0.5, 0.0, 0.4075], ["N", 0.6667, 0.3333, 0.4075], ["N", 0.8333, 0.6667, 0.4075], ["N", 0.8333, 0.1667, 0.4075], ["Ga", 0.0, 0.5, 0.3669], ["Ga", 0.1667, 0.8333, 0.3669], ["Ga", 0.0, 0.0, 0.3669], ["Ga", 0.1667, 0.3333, 0.3669], ["Ga", 0.3333, 0.6667, 0.3669], ["Ga", 0.3333, 0.1667, 0.3669], ["Ga", 0.5, 0.5, 0.3669], ["Ga", 0.6667, 0.8333, 0.3669], ["Ga", 0.5, 0.0, 0.3669], ["Ga", 0.6667, 0.3333, 0.3669], ["Ga", 0.8333, 0.6667, 0.3669], ["Ga", 0.8333, 0.1667, 0.3669], ["N", 0.1667, 0.6667, 0.3536], ["N", 0.3333, 1.0, 0.3536], ["N", 0.1667, 0.1667, 0.3536], ["N", 0.3333, 0.5, 0.3536], ["N", 0.5, 0.8333, 0.3536], ["N", 0.5, 0.3333, 0.3536], ["N", 0.6667, 0.6667, 0.3536], ["N", 0.8333, 1.0, 0.3536], ["N", 0.6667, 0.1667, 0.3536], ["N", 0.8333, 0.5, 0.3536], ["N", 0.0, 0.8333, 0.3536], ["N", 1.0, 0.3333, 0.3536], ["H", 0.3333, 1.0, 0.3324], ["H", 0.1667, 0.1667, 0.3324], ["H", 0.3333, 0.5, 0.3324], ["H", 0.5, 0.8333, 0.3324], ["H", 0.6667, 0.6667, 0.3324], ["H", 0.6667, 0.1667, 0.3324], ["H", 0.8333, 0.5, 0.3324], ["H", 0.0, 0.8333, 0.3324], ["H", 1.0, 0.3333, 0.3324], ["Ga", 0.9974, 0.4982, 0.0007], ["Ga", 0.1669, 0.8316, 0.0013], ["Ga", 0.0031, 0.0016, 0.0009], ["Ga", 0.1673, 0.3282, 0.9981], ["Ga", 0.329, 0.6626, 0.0013], ["Ga", 0.3338, 0.1664, 0.9992], ["Ga", 0.4955, 0.4978, 0.0017], ["Ga", 0.6656, 0.8321, 0.0003], ["Ga", 0.5012, 0.9997, 0.0007], ["Ga", 0.6669, 0.3315, 0.9997], ["Ga", 0.8297, 0.6653, 0.0017], ["Ga", 0.8338, 0.1625, 0.9977], ["N", 0.1639, 0.6646, 0.014], ["N", 0.3335, 0.9988, 0.013], ["N", 0.1685, 0.1649, 0.0139], ["N", 0.3293, 0.4973, 0.0141], ["N", 0.498, 0.8309, 0.0129], ["N", 0.501, 0.3325, 0.0129], ["N", 0.6638, 0.6657, 0.0139], ["N", 0.8334, 0.9971, 0.0129], ["N", 0.6695, 0.1664, 0.013], ["N", 0.8303, 0.4986, 0.0133], ["N", 0.9992, 0.8316, 0.0134], ["N", 0.999, 0.3303, 0.0118], ["Ga", 0.1663, 0.6663, 0.0544], ["Ga", 0.3336, 0.0004, 0.0538], ["Ga", 0.1674, 0.1671, 0.0539], ["Ga", 0.3321, 0.499, 0.0541], ["Ga", 0.4998, 0.833, 0.0539], ["Ga", 0.5002, 0.3329, 0.0538], ["Ga", 0.6662, 0.6668, 0.0543], ["Ga", 0.8335, 0.0001, 0.0537], ["Ga", 0.6679, 0.167, 0.0536], ["Ga", 0.8327, 0.4994, 0.0541], ["Ga", 0.0001, 0.8336, 0.0541], ["Ga", 0.0001, 0.3322, 0.053], ["N", 0.0, 0.5, 0.0672], ["N", 0.1667, 0.8333, 0.0672], ["N", 0.0, 0.0, 0.0672], ["N", 0.1667, 0.3333, 0.0672], ["N", 0.3333, 0.6667, 0.0672], ["N", 0.3333, 0.1667, 0.0672], ["N", 0.5, 0.5, 0.0672], ["N", 0.6667, 0.8333, 0.0672], ["N", 0.5, 0.0, 0.0672], ["N", 0.6667, 0.3333, 0.0672], ["N", 0.8333, 0.6667, 0.0672], ["N", 0.8333, 0.1667, 0.0672], ["Ga", 0.0, 0.5, 0.1079], ["Ga", 0.1667, 0.8333, 0.1079], ["Ga", 0.0, 0.0, 0.1079], ["Ga", 0.1667, 0.3333, 0.1079], ["Ga", 0.3333, 0.6667, 0.1079], ["Ga", 0.3333, 0.1667, 0.1079], ["Ga", 0.5, 0.5, 0.1079], ["Ga", 0.6667, 0.8333, 0.1079], ["Ga", 0.5, 0.0, 0.1079], ["Ga", 0.6667, 0.3333, 0.1079], ["Ga", 0.8333, 0.6667, 0.1079], ["Ga", 0.8333, 0.1667, 0.1079], ["N", 0.1667, 0.6667, 0.1212], ["N", 0.3333, 1.0, 0.1212], ["N", 0.1667, 0.1667, 0.1212], ["N", 0.3333, 0.5, 0.1212], ["N", 0.5, 0.8333, 0.1212], ["N", 0.5, 0.3333, 0.1212], ["N", 0.6667, 0.6667, 0.1212], ["N", 0.8333, 1.0, 0.1212], ["N", 0.6667, 0.1667, 0.1212], ["N", 0.8333, 0.5, 0.1212], ["N", 0.0, 0.8333, 0.1212], ["N", 1.0, 0.3333, 0.1212], ["Ga", 0.1667, 0.6667, 0.1618], ["Ga", 0.3333, 1.0, 0.1618], ["Ga", 0.1667, 0.1667, 0.1618], ["Ga", 0.3333, 0.5, 0.1618], ["Ga", 0.5, 0.8333, 0.1618], ["Ga", 0.5, 0.3333, 0.1618], ["Ga", 0.6667, 0.6667, 0.1618], ["Ga", 0.8333, 1.0, 0.1618], ["Ga", 0.6667, 0.1667, 0.1618], ["Ga", 0.8333, 0.5, 0.1618], ["Ga", 0.0, 0.8333, 0.1618], ["Ga", 1.0, 0.3333, 0.1618], ["N", 0.0, 0.5, 0.1751], ["N", 0.1667, 0.8333, 0.1751], ["N", 0.0, 0.0, 0.1751], ["N", 0.1667, 0.3333, 0.1751], ["N", 0.3333, 0.6667, 0.1751], ["N", 0.3333, 0.1667, 0.1751], ["N", 0.5, 0.5, 0.1751], ["N", 0.6667, 0.8333, 0.1751], ["N", 0.5, 0.0, 0.1751], ["N", 0.6667, 0.3333, 0.1751], ["N", 0.8333, 0.6667, 0.1751], ["N", 0.8333, 0.1667, 0.1751], ["Ga", 0.0, 0.5, 0.2157], ["Ga", 0.1667, 0.8333, 0.2157], ["Ga", 0.0, 0.0, 0.2157], ["Ga", 0.1667, 0.3333, 0.2157], ["Ga", 0.3333, 0.6667, 0.2157], ["Ga", 0.3333, 0.1667, 0.2157], ["Ga", 0.5, 0.5, 0.2157], ["Ga", 0.6667, 0.8333, 0.2157], ["Ga", 0.5, 0.0, 0.2157], ["Ga", 0.6667, 0.3333, 0.2157], ["Ga", 0.8333, 0.6667, 0.2157], ["Ga", 0.8333, 0.1667, 0.2157], ["N", 0.1667, 0.6667, 0.229], ["N", 0.3333, 1.0, 0.229], ["N", 0.1667, 0.1667, 0.229], ["N", 0.3333, 0.5, 0.229], ["N", 0.5, 0.8333, 0.229], ["N", 0.5, 0.3333, 0.229], ["N", 0.6667, 0.6667, 0.229], ["N", 0.8333, 1.0, 0.229], ["N", 0.6667, 0.1667, 0.229], ["N", 0.8333, 0.5, 0.229], ["N", 0.0, 0.8333, 0.229], ["N", 1.0, 0.3333, 0.229], ["H", 0.3333, 1.0, 0.2502], ["H", 0.1667, 0.1667, 0.2502], ["H", 0.3333, 0.5, 0.2502], ["H", 0.5, 0.8333, 0.2502], ["H", 0.6667, 0.6667, 0.2502], ["H", 0.6667, 0.1667, 0.2502], ["H", 0.8333, 0.5, 0.2502], ["H", 0.0, 0.8333, 0.2502], ["H", 1.0, 0.3333, 0.2502], ["O", 0.0968, 0.3851, 0.8689], ["O", 0.6497, 0.8203, 0.9605], ["N", 0.0194, 0.6814, 0.7664], ["Ga", 0.9065, 0.2949, 0.7446], ["Ga", 0.4277, 0.2091, 0.7353], ["O", 0.3494, 0.1646, 0.9609], ["Ga", 0.8401, 0.6482, 0.6799], ["O", 0.1518, 0.5044, 0.6637], ["O", 0.0777, 0.5025, 0.8109], ["Ga", 0.0156, 0.7725, 0.7979], ["O", 0.8424, 0.1619, 0.6228], ["O", 0.574, 0.5747, 0.7109], ["O", 0.8283, 0.3381, 0.7739], ["N", 0.4696, 0.0069, 0.8187], ["O", 0.1624, 0.6479, 0.9079], ["O", 0.7569, 0.2789, 0.664], ["O", 0.9462, 0.8697, 0.8176], ["Ga", 0.3018, 0.5085, 0.6831], ["Ga", 0.5254, 0.1752, 0.8009], ["Ga", 0.4154, 0.3183, 0.8413], ["Ga", 0.3882, 0.709, 0.8904], ["Ga", 0.686, 0.5305, 0.7335], ["O", 0.749, 0.5768, 0.8602], ["O", 0.8354, 0.3269, 0.8476], ["O", 0.6906, 0.6001, 0.7665], ["O", 0.7185, 0.0599, 0.9109], ["Ga", 0.8483, 0.4392, 0.6413], ["O", 0.176, 0.1261, 0.7899], ["Ga", 0.8956, 0.1762, 0.9251], ["Ga", 0.4985, 0.1576, 0.9443], ["Ga", 0.7515, 0.9017, 0.7552], ["Ga", 0.8095, 0.663, 0.8956], ["O", 0.6686, 0.3228, 0.9602], ["Ga", 0.6368, 0.7428, 0.6928], ["N", 0.2265, 0.7573, 0.682], ["Ga", 0.1108, 0.046, 0.7517], ["Ga", 0.7924, 0.7464, 0.8412], ["Ga", 0.3318, 0.3346, 0.6353], ["Ga", 0.576, 0.0357, 0.7413], ["Ga", 0.8244, 0.8317, 0.6337], ["Ga", 0.215, 0.9082, 0.6991], ["O", 0.0879, 0.1007, 0.8583], ["Ga", 0.1693, 0.9911, 0.638], ["Ga", 0.094, 0.5563, 0.6963], ["Ga", 0.4498, 0.5967, 0.8297], ["Ga", 0.3088, 0.952, 0.8423], ["O", 0.3855, 0.7021, 0.8116], ["Ga", 0.3208, 0.4919, 0.9472], ["O", 0.9529, 0.586, 0.6668], ["O", 0.4942, 0.5251, 0.9636], ["O", 0.2935, 0.6373, 0.9628], ["O", 0.4811, 0.8719, 0.9101], ["Be", 0.5695, 0.0371, 0.9014], ["O", 0.8539, 0.5753, 0.8115], ["O", 0.3526, 0.1318, 0.8519], ["Ga", 0.6224, 0.9514, 0.9418], ["Ga", 0.3837, 0.1795, 0.8907], ["O", 0.6709, 0.5032, 0.6645], ["O", 0.6449, 0.9848, 0.673], ["O", 0.2925, 0.7455, 0.8617], ["Ga", 0.6576, 0.5176, 0.7994], ["Ga", 0.8128, 0.0648, 0.6962], ["O", 0.1657, 0.8298, 0.6226], ["O", 0.8603, 0.8392, 0.8732], ["O", 0.6899, 0.3929, 0.6195], ["O", 0.033, 0.2263, 0.8131], ["O", 0.6332, 0.6123, 0.9103], ["O", 0.9253, 0.3513, 0.919], ["N", 0.2525, 0.1832, 0.7294], ["Ga", 0.9983, 0.8306, 0.9492], ["Ga", 0.675, 0.1043, 0.6435], ["O", 0.9851, 0.5215, 0.9625], ["O", 0.3295, 0.6799, 0.6208], ["O", 0.1069, 0.8895, 0.7307], ["O", 0.657, 0.821, 0.6207], ["O", 0.3127, 0.1657, 0.621], ["Ga", 0.0135, 0.4759, 0.8908], ["O", 0.1459, 0.8089, 0.962], ["O", 0.3261, 0.4072, 0.8235], ["O", 0.9294, 0.4319, 0.7154], ["Ga", 0.0512, 0.0679, 0.8204], ["N", 0.4668, 0.6943, 0.6743], ["O", 0.7976, 0.6615, 0.6203], ["N", 0.2001, 0.0282, 0.6752], ["N", 0.5179, 0.1489, 0.9066], ["O", 0.4786, 0.6373, 0.867], ["Ga", 0.9487, 0.5122, 0.784], ["O", 0.0498, 0.1771, 0.9115], ["Ga", 0.1668, 0.6668, 0.6426], ["O", 0.1768, 0.8101, 0.8175], ["O", 0.6355, 0.66, 0.8184], ["Ga", 0.211, 0.6666, 0.8269], ["Ga", 0.175, 0.1687, 0.6919], ["Ga", 0.4988, 0.884, 0.7986], ["Be", 0.4679, 0.5261, 0.8915], ["Ga", 0.8438, 0.4938, 0.8467], ["O", 0.2104, 0.0818, 0.9099], ["O", 0.4336, 0.9611, 0.7139], ["N", 0.5521, 0.3419, 0.8144], ["N", 0.4937, 0.5052, 0.6227], ["O", 0.8152, 0.1202, 0.9604], ["N", 0.5947, 0.3425, 0.7155], ["N", 0.996, 0.9927, 0.6239], ["O", 0.4999, 0.1375, 0.7615], ["Ga", 0.1706, 0.2705, 0.8802], ["Ga", 0.0599, 0.9529, 0.8843], ["O", 0.5218, 0.0322, 0.6225], ["N", 0.7514, 0.1575, 0.7228], ["N", 0.9941, 0.1525, 0.6804], ["O", 0.0677, 0.3023, 0.7534], ["O", 0.514, 0.01, 0.9621], ["Ga", 0.6513, 0.662, 0.9464], ["Ga", 0.8276, 0.423, 0.9386], ["Ga", 0.7427, 0.3033, 0.7023], ["N", 0.1893, 0.3189, 0.96], ["O", 0.8209, 0.6894, 0.9628], ["O", 0.8534, 0.5282, 0.9083], ["O", 0.7304, 0.8902, 0.7168], ["Be", 0.6546, 0.5138, 0.6311], ["Be", 0.1549, 0.7346, 0.8777], ["Ga", 0.9974, 0.3423, 0.8346], ["O", 0.3186, 0.4493, 0.7659], ["O", 0.0352, 0.0019, 0.9624], ["Ga", 0.2005, 0.318, 0.7891], ["O", 0.1724, 0.8812, 0.8716], ["O", 0.9731, 0.8121, 0.913], ["O", 0.3658, 0.5545, 0.9119], ["O", 0.9275, 0.9575, 0.7631], ["Be", 0.991, 0.7379, 0.7385], ["O", 0.0252, 0.5977, 0.8625], ["Ga", 0.1738, 0.1608, 0.9413], ["Ga", 0.5167, 0.4144, 0.6876], ["Ga", 0.9973, 0.1598, 0.6411], ["O", 0.0091, 0.5204, 0.6196], ["Ga", 0.4847, 0.6715, 0.6349], ["O", 0.8613, 0.6535, 0.718], ["Be", 0.2133, 0.4271, 0.7434], ["Ga", 0.4324, 0.845, 0.6852], ["N", 0.3777, 0.35, 0.8804], ["N", 0.6066, 0.9239, 0.7675], ["Ga", 0.1535, 0.6585, 0.9458], ["N", 0.3312, 0.3527, 0.6752], ["O", 0.1571, 0.3058, 0.6219], ["O", 0.7986, 0.7876, 0.6713], ["O", 0.2232, 0.5136, 0.7167]]}, "structure_after_r2scan": {"lattice_angstrom": [[9.567, 5.524, 0.0], [-9.567, 5.524, 0.0], [0.0, 0.0, 48.159]], "sites_fractional": [["Ga", 0.0023, 0.503, 0.5816], ["Ga", 0.1675, 0.8325, 0.5836], ["Ga", 0.0029, 0.0015, 0.5835], ["Ga", 0.1653, 0.3317, 0.583], ["Ga", 0.3319, 0.6698, 0.5822], ["Ga", 0.334, 0.1673, 0.5823], ["Ga", 0.4998, 0.5029, 0.5827], ["Ga", 0.6657, 0.834, 0.5813], ["Ga", 0.5041, 0.0059, 0.5852], ["Ga", 0.6701, 0.3398, 0.5824], ["Ga", 0.8322, 0.6662, 0.5817], ["Ga", 0.8351, 0.1669, 0.5832], ["N", 0.1678, 0.6694, 0.5688], ["N", 0.3352, 0.0004, 0.5703], ["N", 0.1667, 0.1669, 0.5689], ["N", 0.3307, 0.5006, 0.5697], ["N", 0.5005, 0.8375, 0.5697], ["N", 0.5004, 0.335, 0.5695], ["N", 0.6657, 0.6676, 0.5683], ["N", 0.8347, 0.0008, 0.5697], ["N", 0.671, 0.172, 0.5702], ["N", 0.8369, 0.5037, 0.5683], ["N", 0.0013, 0.8338, 0.5698], ["N", 0.0005, 0.3335, 0.5698], ["Ga", 0.1669, 0.6675, 0.5286], ["Ga", 0.3339, 0.9999, 0.5295], ["Ga", 0.1664, 0.1665, 0.5288], ["Ga", 0.3328, 0.4998, 0.529], ["Ga", 0.5, 0.8344, 0.5291], ["Ga", 0.5, 0.3335, 0.5289], ["Ga", 0.6664, 0.6665, 0.5284], ["Ga", 0.8339, 0.0003, 0.5289], ["Ga", 0.6671, 0.1672, 0.5294], ["Ga", 0.8337, 0.5006, 0.5283], ["Ga", 0.0004, 0.8335, 0.5291], ["Ga", 0.0001, 0.3331, 0.529], ["N", 0.0, 0.5, 0.5154], ["N", 0.1667, 0.8333, 0.5154], ["N", 0.0, 0.0, 0.5154], ["N", 0.1667, 0.3333, 0.5154], ["N", 0.3333, 0.6667, 0.5154], ["N", 0.3333, 0.1667, 0.5154], ["N", 0.5, 0.5, 0.5154], ["N", 0.6667, 0.8333, 0.5154], ["N", 0.5, 0.0, 0.5154], ["N", 0.6667, 0.3333, 0.5154], ["N", 0.8333, 0.6667, 0.5154], ["N", 0.8333, 0.1667, 0.5154], ["Ga", 0.0, 0.5, 0.4747], ["Ga", 0.1667, 0.8333, 0.4747], ["Ga", 0.0, 0.0, 0.4747], ["Ga", 0.1667, 0.3333, 0.4747], ["Ga", 0.3333, 0.6667, 0.4747], ["Ga", 0.3333, 0.1667, 0.4747], ["Ga", 0.5, 0.5, 0.4747], ["Ga", 0.6667, 0.8333, 0.4747], ["Ga", 0.5, 0.0, 0.4747], ["Ga", 0.6667, 0.3333, 0.4747], ["Ga", 0.8333, 0.6667, 0.4747], ["Ga", 0.8333, 0.1667, 0.4747], ["N", 0.1667, 0.6667, 0.4615], ["N", 0.3333, 1.0, 0.4615], ["N", 0.1667, 0.1667, 0.4615], ["N", 0.3333, 0.5, 0.4615], ["N", 0.5, 0.8333, 0.4615], ["N", 0.5, 0.3333, 0.4615], ["N", 0.6667, 0.6667, 0.4615], ["N", 0.8333, 1.0, 0.4615], ["N", 0.6667, 0.1667, 0.4615], ["N", 0.8333, 0.5, 0.4615], ["N", 0.0, 0.8333, 0.4615], ["N", 1.0, 0.3333, 0.4615], ["Ga", 0.1667, 0.6667, 0.4208], ["Ga", 0.3333, 1.0, 0.4208], ["Ga", 0.1667, 0.1667, 0.4208], ["Ga", 0.3333, 0.5, 0.4208], ["Ga", 0.5, 0.8333, 0.4208], ["Ga", 0.5, 0.3333, 0.4208], ["Ga", 0.6667, 0.6667, 0.4208], ["Ga", 0.8333, 1.0, 0.4208], ["Ga", 0.6667, 0.1667, 0.4208], ["Ga", 0.8333, 0.5, 0.4208], ["Ga", 0.0, 0.8333, 0.4208], ["Ga", 1.0, 0.3333, 0.4208], ["N", 0.0, 0.5, 0.4075], ["N", 0.1667, 0.8333, 0.4075], ["N", 0.0, 0.0, 0.4075], ["N", 0.1667, 0.3333, 0.4075], ["N", 0.3333, 0.6667, 0.4075], ["N", 0.3333, 0.1667, 0.4075], ["N", 0.5, 0.5, 0.4075], ["N", 0.6667, 0.8333, 0.4075], ["N", 0.5, 0.0, 0.4075], ["N", 0.6667, 0.3333, 0.4075], ["N", 0.8333, 0.6667, 0.4075], ["N", 0.8333, 0.1667, 0.4075], ["Ga", 0.0, 0.5, 0.3669], ["Ga", 0.1667, 0.8333, 0.3669], ["Ga", 0.0, 0.0, 0.3669], ["Ga", 0.1667, 0.3333, 0.3669], ["Ga", 0.3333, 0.6667, 0.3669], ["Ga", 0.3333, 0.1667, 0.3669], ["Ga", 0.5, 0.5, 0.3669], ["Ga", 0.6667, 0.8333, 0.3669], ["Ga", 0.5, 0.0, 0.3669], ["Ga", 0.6667, 0.3333, 0.3669], ["Ga", 0.8333, 0.6667, 0.3669], ["Ga", 0.8333, 0.1667, 0.3669], ["N", 0.1667, 0.6667, 0.3536], ["N", 0.3333, 1.0, 0.3536], ["N", 0.1667, 0.1667, 0.3536], ["N", 0.3333, 0.5, 0.3536], ["N", 0.5, 0.8333, 0.3536], ["N", 0.5, 0.3333, 0.3536], ["N", 0.6667, 0.6667, 0.3536], ["N", 0.8333, 1.0, 0.3536], ["N", 0.6667, 0.1667, 0.3536], ["N", 0.8333, 0.5, 0.3536], ["N", 0.0, 0.8333, 0.3536], ["N", 1.0, 0.3333, 0.3536], ["H", 0.3333, 1.0, 0.3324], ["H", 0.1667, 0.1667, 0.3324], ["H", 0.3333, 0.5, 0.3324], ["H", 0.5, 0.8333, 0.3324], ["H", 0.6667, 0.6667, 0.3324], ["H", 0.6667, 0.1667, 0.3324], ["H", 0.8333, 0.5, 0.3324], ["H", 0.0, 0.8333, 0.3324], ["H", 1.0, 0.3333, 0.3324], ["Ga", 0.9972, 0.4985, 0.0004], ["Ga", 0.1668, 0.8318, 0.001], ["Ga", 0.003, 0.0017, 0.0006], ["Ga", 0.1675, 0.3281, 0.9978], ["Ga", 0.3288, 0.6626, 0.001], ["Ga", 0.3337, 0.1663, 0.9989], ["Ga", 0.4956, 0.4978, 0.0014], ["Ga", 0.6654, 0.8321, 1.0], ["Ga", 0.5012, 0.9998, 0.0003], ["Ga", 0.6671, 0.3315, 0.9996], ["Ga", 0.8295, 0.6657, 0.0015], ["Ga", 0.8337, 0.1627, 0.9975], ["N", 0.1639, 0.6648, 0.0139], ["N", 0.3335, 0.9988, 0.0129], ["N", 0.1686, 0.165, 0.0138], ["N", 0.3296, 0.4975, 0.014], ["N", 0.498, 0.831, 0.0128], ["N", 0.501, 0.3326, 0.0128], ["N", 0.6636, 0.666, 0.0138], ["N", 0.8332, 0.997, 0.0129], ["N", 0.6693, 0.1663, 0.013], ["N", 0.8303, 0.4989, 0.0133], ["N", 0.9993, 0.8318, 0.0134], ["N", 0.9992, 0.3308, 0.0117], ["Ga", 0.1662, 0.6664, 0.0542], ["Ga", 0.3335, 0.0004, 0.0537], ["Ga", 0.1675, 0.1672, 0.0538], ["Ga", 0.3321, 0.4991, 0.054], ["Ga", 0.4998, 0.8331, 0.0537], ["Ga", 0.5001, 0.3329, 0.0536], ["Ga", 0.6661, 0.6669, 0.0542], ["Ga", 0.8335, 0.0001, 0.0535], ["Ga", 0.6679, 0.167, 0.0535], ["Ga", 0.8327, 0.4995, 0.0539], ["Ga", 0.0001, 0.8336, 0.054], ["Ga", 0.0, 0.3323, 0.0529], ["N", 0.0, 0.5, 0.0672], ["N", 0.1667, 0.8333, 0.0672], ["N", 0.0, 0.0, 0.0672], ["N", 0.1667, 0.3333, 0.0672], ["N", 0.3333, 0.6667, 0.0672], ["N", 0.3333, 0.1667, 0.0672], ["N", 0.5, 0.5, 0.0672], ["N", 0.6667, 0.8333, 0.0672], ["N", 0.5, 0.0, 0.0672], ["N", 0.6667, 0.3333, 0.0672], ["N", 0.8333, 0.6667, 0.0672], ["N", 0.8333, 0.1667, 0.0672], ["Ga", 0.0, 0.5, 0.1079], ["Ga", 0.1667, 0.8333, 0.1079], ["Ga", 0.0, 0.0, 0.1079], ["Ga", 0.1667, 0.3333, 0.1079], ["Ga", 0.3333, 0.6667, 0.1079], ["Ga", 0.3333, 0.1667, 0.1079], ["Ga", 0.5, 0.5, 0.1079], ["Ga", 0.6667, 0.8333, 0.1079], ["Ga", 0.5, 0.0, 0.1079], ["Ga", 0.6667, 0.3333, 0.1079], ["Ga", 0.8333, 0.6667, 0.1079], ["Ga", 0.8333, 0.1667, 0.1079], ["N", 0.1667, 0.6667, 0.1212], ["N", 0.3333, 1.0, 0.1212], ["N", 0.1667, 0.1667, 0.1212], ["N", 0.3333, 0.5, 0.1212], ["N", 0.5, 0.8333, 0.1212], ["N", 0.5, 0.3333, 0.1212], ["N", 0.6667, 0.6667, 0.1212], ["N", 0.8333, 1.0, 0.1212], ["N", 0.6667, 0.1667, 0.1212], ["N", 0.8333, 0.5, 0.1212], ["N", 0.0, 0.8333, 0.1212], ["N", 1.0, 0.3333, 0.1212], ["Ga", 0.1667, 0.6667, 0.1618], ["Ga", 0.3333, 1.0, 0.1618], ["Ga", 0.1667, 0.1667, 0.1618], ["Ga", 0.3333, 0.5, 0.1618], ["Ga", 0.5, 0.8333, 0.1618], ["Ga", 0.5, 0.3333, 0.1618], ["Ga", 0.6667, 0.6667, 0.1618], ["Ga", 0.8333, 1.0, 0.1618], ["Ga", 0.6667, 0.1667, 0.1618], ["Ga", 0.8333, 0.5, 0.1618], ["Ga", 0.0, 0.8333, 0.1618], ["Ga", 1.0, 0.3333, 0.1618], ["N", 0.0, 0.5, 0.1751], ["N", 0.1667, 0.8333, 0.1751], ["N", 0.0, 0.0, 0.1751], ["N", 0.1667, 0.3333, 0.1751], ["N", 0.3333, 0.6667, 0.1751], ["N", 0.3333, 0.1667, 0.1751], ["N", 0.5, 0.5, 0.1751], ["N", 0.6667, 0.8333, 0.1751], ["N", 0.5, 0.0, 0.1751], ["N", 0.6667, 0.3333, 0.1751], ["N", 0.8333, 0.6667, 0.1751], ["N", 0.8333, 0.1667, 0.1751], ["Ga", 0.0, 0.5, 0.2157], ["Ga", 0.1667, 0.8333, 0.2157], ["Ga", 0.0, 0.0, 0.2157], ["Ga", 0.1667, 0.3333, 0.2157], ["Ga", 0.3333, 0.6667, 0.2157], ["Ga", 0.3333, 0.1667, 0.2157], ["Ga", 0.5, 0.5, 0.2157], ["Ga", 0.6667, 0.8333, 0.2157], ["Ga", 0.5, 0.0, 0.2157], ["Ga", 0.6667, 0.3333, 0.2157], ["Ga", 0.8333, 0.6667, 0.2157], ["Ga", 0.8333, 0.1667, 0.2157], ["N", 0.1667, 0.6667, 0.229], ["N", 0.3333, 1.0, 0.229], ["N", 0.1667, 0.1667, 0.229], ["N", 0.3333, 0.5, 0.229], ["N", 0.5, 0.8333, 0.229], ["N", 0.5, 0.3333, 0.229], ["N", 0.6667, 0.6667, 0.229], ["N", 0.8333, 1.0, 0.229], ["N", 0.6667, 0.1667, 0.229], ["N", 0.8333, 0.5, 0.229], ["N", 0.0, 0.8333, 0.229], ["N", 1.0, 0.3333, 0.229], ["H", 0.3333, 1.0, 0.2502], ["H", 0.1667, 0.1667, 0.2502], ["H", 0.3333, 0.5, 0.2502], ["H", 0.5, 0.8333, 0.2502], ["H", 0.6667, 0.6667, 0.2502], ["H", 0.6667, 0.1667, 0.2502], ["H", 0.8333, 0.5, 0.2502], ["H", 0.0, 0.8333, 0.2502], ["H", 1.0, 0.3333, 0.2502], ["O", 0.0958, 0.3835, 0.8685], ["O", 0.6485, 0.8201, 0.9604], ["N", 0.0206, 0.6809, 0.7666], ["Ga", 0.9122, 0.2967, 0.7446], ["Ga", 0.4343, 0.2089, 0.7351], ["O", 0.3495, 0.1646, 0.9608], ["Ga", 0.8451, 0.6489, 0.68], ["O", 0.1589, 0.5052, 0.664], ["O", 0.0794, 0.5033, 0.8109], ["Ga", 0.0132, 0.7705, 0.798], ["O", 0.8462, 0.1612, 0.6227], ["O", 0.5814, 0.5757, 0.7107], ["O", 0.8315, 0.3375, 0.7738], ["N", 0.4687, 0.0059, 0.8183], ["O", 0.1629, 0.6481, 0.9078], ["O", 0.7615, 0.2802, 0.664], ["O", 0.9438, 0.8701, 0.8171], ["Ga", 0.3094, 0.51, 0.6835], ["Ga", 0.5277, 0.1759, 0.8011], ["Ga", 0.4158, 0.3175, 0.8412], ["Ga", 0.3865, 0.7087, 0.89], ["Ga", 0.6918, 0.5304, 0.7335], ["O", 0.748, 0.5771, 0.8601], ["O", 0.8328, 0.325, 0.8458], ["O", 0.6923, 0.5989, 0.7664], ["O", 0.7179, 0.0602, 0.9108], ["Ga", 0.8523, 0.4409, 0.6416], ["O", 0.1785, 0.1251, 0.7901], ["Ga", 0.8945, 0.1774, 0.9251], ["Ga", 0.4987, 0.1584, 0.9441], ["Ga", 0.7562, 0.9017, 0.7552], ["Ga", 0.8074, 0.6647, 0.8953], ["O", 0.6689, 0.3225, 0.9603], ["Ga", 0.6431, 0.7435, 0.6929], ["N", 0.2328, 0.7583, 0.6819], ["Ga", 0.1181, 0.044, 0.7518], ["Ga", 0.7911, 0.7466, 0.8408], ["Ga", 0.3365, 0.3354, 0.6356], ["Ga", 0.5827, 0.038, 0.7415], ["Ga", 0.8287, 0.8325, 0.6338], ["Ga", 0.2242, 0.9105, 0.6993], ["O", 0.0887, 0.1008, 0.8581], ["Ga", 0.1732, 0.9912, 0.6382], ["Ga", 0.1016, 0.5577, 0.6966], ["Ga", 0.4489, 0.5948, 0.8293], ["Ga", 0.3073, 0.9519, 0.8419], ["O", 0.3884, 0.7036, 0.8113], ["Ga", 0.3212, 0.4924, 0.947], ["O", 0.9582, 0.5881, 0.6665], ["O", 0.4945, 0.5258, 0.9634], ["O", 0.2922, 0.6367, 0.9627], ["O", 0.481, 0.8717, 0.9098], ["Be", 0.5685, 0.0371, 0.9013], ["O", 0.8543, 0.5755, 0.8116], ["O", 0.3543, 0.1317, 0.8521], ["Ga", 0.6201, 0.9497, 0.9413], ["Ga", 0.3842, 0.1804, 0.8908], ["O", 0.6762, 0.5044, 0.6643], ["O", 0.6508, 0.9864, 0.6727], ["O", 0.29, 0.7439, 0.8612], ["Ga", 0.6588, 0.5179, 0.7994], ["Ga", 0.8177, 0.0658, 0.6963], ["O", 0.1693, 0.83, 0.6226], ["O", 0.8595, 0.8404, 0.8727], ["O", 0.6943, 0.3942, 0.6194], ["O", 0.0331, 0.2252, 0.8128], ["O", 0.6321, 0.6164, 0.9099], ["O", 0.922, 0.3514, 0.9184], ["N", 0.2588, 0.182, 0.7293], ["Ga", 0.9977, 0.831, 0.949], ["Ga", 0.6796, 0.1061, 0.6436], ["O", 0.9848, 0.5207, 0.9623], ["O", 0.334, 0.6805, 0.6209], ["O", 0.1143, 0.8885, 0.7307], ["O", 0.6611, 0.8215, 0.6206], ["O", 0.3159, 0.1664, 0.6209], ["Ga", 0.0177, 0.4751, 0.8906], ["O", 0.1446, 0.808, 0.9619], ["O", 0.3254, 0.4051, 0.8234], ["O", 0.9363, 0.4334, 0.7152], ["Ga", 0.0516, 0.0677, 0.8203], ["N", 0.4733, 0.6952, 0.6744], ["O", 0.8006, 0.6624, 0.62], ["N", 0.2094, 0.0305, 0.6751], ["N", 0.5188, 0.1501, 0.9066], ["O", 0.4759, 0.6358, 0.8666], ["Ga", 0.9493, 0.5121, 0.7841], ["O", 0.0487, 0.1789, 0.9113], ["Ga", 0.1711, 0.6664, 0.643], ["O", 0.1763, 0.8104, 0.8172], ["O", 0.6347, 0.6595, 0.8181], ["Ga", 0.2142, 0.669, 0.8259], ["Ga", 0.1806, 0.1687, 0.692], ["Ga", 0.5016, 0.8852, 0.7984], ["Be", 0.4643, 0.525, 0.891], ["Ga", 0.8415, 0.4921, 0.8467], ["O", 0.2093, 0.0821, 0.9096], ["O", 0.4407, 0.9627, 0.7138], ["N", 0.5531, 0.3424, 0.8145], ["N", 0.4979, 0.506, 0.6227], ["O", 0.8159, 0.1211, 0.9604], ["N", 0.6006, 0.3426, 0.7153], ["N", 0.0003, 0.993, 0.6238], ["O", 0.5072, 0.1396, 0.7617], ["Ga", 0.1711, 0.2698, 0.8799], ["Ga", 0.0589, 0.9523, 0.884], ["O", 0.5268, 0.0334, 0.6224], ["N", 0.7576, 0.1591, 0.7227], ["N", 0.9987, 0.1499, 0.6803], ["O", 0.0732, 0.3029, 0.7531], ["O", 0.5138, 0.0097, 0.9619], ["Ga", 0.6513, 0.6625, 0.946], ["Ga", 0.8261, 0.4244, 0.9383], ["Ga", 0.7493, 0.3049, 0.7024], ["N", 0.1898, 0.3195, 0.9597], ["O", 0.8205, 0.6912, 0.9629], ["O", 0.85, 0.5321, 0.909], ["O", 0.7346, 0.891, 0.7167], ["Be", 0.659, 0.5148, 0.6311], ["Be", 0.1523, 0.7329, 0.8771], ["Ga", 0.9968, 0.3416, 0.834], ["O", 0.3228, 0.4515, 0.7664], ["O", 0.0353, 0.0023, 0.9623], ["Ga", 0.203, 0.3169, 0.7891], ["O", 0.1698, 0.8794, 0.8712], ["O", 0.9704, 0.8149, 0.9129], ["O", 0.3641, 0.5543, 0.9117], ["O", 0.933, 0.9552, 0.7617], ["Be", 0.996, 0.7381, 0.7384], ["O", 0.0214, 0.5951, 0.863], ["Ga", 0.1706, 0.1609, 0.9408], ["Ga", 0.5226, 0.415, 0.6877], ["Ga", 0.0017, 0.1597, 0.6411], ["O", 0.0128, 0.5201, 0.6196], ["Ga", 0.4894, 0.6725, 0.6351], ["O", 0.8664, 0.6546, 0.7179], ["Be", 0.2186, 0.43, 0.7438], ["Ga", 0.438, 0.8449, 0.6853], ["N", 0.3779, 0.3503, 0.8802], ["N", 0.6131, 0.9262, 0.7678], ["Ga", 0.1526, 0.6582, 0.9455], ["N", 0.3368, 0.3534, 0.6753], ["O", 0.1615, 0.306, 0.6219], ["O", 0.8044, 0.7885, 0.6712], ["O", 0.2307, 0.5164, 0.717]]}, "definitions": "The barrier for holes is the channel's valence edge less the insulator's, and that for electrons is the insulator's conduction edge less the channel's. By our own rule, the glass's valence edge passes over one filled level for every 20 anions, which in oxides usually puts it 0.2 to 0.7 eV under the highest, and with nitrogen can put it further. Its conduction edge passes over up to as many empty levels that are spread over fewer than ten atoms.", "run_times": ["r²SCAN and HSE06 on the channel's crystal (4 atoms): 11 s on 16 vCPUs (Intel Xeon).", "melt, quench and vibrations of the glass with PET-MAD, 6 runs (132 atoms): 1,112 to 2,345 s each on 4 vCPUs (AMD EPYC, Intel Xeon).", "r²SCAN relaxation of the glass in the DFT code, 6 runs (132 atoms): 238 to 666 s each on 16 vCPUs (AMD EPYC).", "levels of the glass in the DFT code, once with HSE06 and twice with dielectric-dependent PBE0, 6 runs (132 atoms): 430 to 1,389 s each on 16 vCPUs (AMD EPYC, Intel Xeon).", "melt and quench of the insulator on the channel with PET-MAD, 10 runs (313 atoms): 888 to 1,749 s each on 16 vCPUs (AMD EPYC, Intel Xeon).", "r²SCAN relaxation of the stack in the DFT code, 10 runs (403 atoms): 403 to 1,010 s each on 16 vCPUs (AMD EPYC, Intel Xeon)."]}